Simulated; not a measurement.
{"material": "amorphous SiO₂/largely crystalline HfO₂ with an oxide layer of 75% Ga and 25% Eu", "family": "dipole layers between amorphous silica and largely crystalline hafnia", "design": {"dopant": "Eu", "codopant": "Ga", "share": 75}, "added_cations_1e14_per_cm2": {"Eu": 1.81, "Ga": 5.44}, "method": "Learned potentials made this structure. NEP89 quenched the two films, and PET-MAD relaxed them, and then, with every mass set to 25 u, melted the middle of the stack at 5000 K, held it at 3200 K for 4.5 ps, cooled it to 1400 K in 9 ps and then to 100 K, and relaxed it. r²SCAN in VASP at 420 eV (PAW, Γ point, dipole correction) then relaxed it for up to 12 steps, towards 0.12 eV/Å. Atoms tagged 0 stayed where the potentials put them, and those tagged 2 moved as one body. A threshold shift is the vacuum step of a blank, which is the same stack with a layer of HfO₂, less this stack's. The learned potential is poor for open 4f shells, so it melted Y in place of Eu, and only the DFT relaxation tells the two apart. There Eu is trivalent, with its 4f electrons held in the core, so their levels are left out of the gap. Our DFT code has no PAW file of Eu, Gd or Yb with 4f in the core, so VASP calculated these cells. The undoped ones are our DFT code's.", "check_against_measurements": "This method missed its check: for six elements, differences between mean shifts were 0.32 V off, where 0.25 was allowed and predicting no change gives 0.44. That supports a large change's direction, and not its size. The other quantities are unchecked. No measured shift was compared for Eu. No measured shift was compared for Ga.", "limits": "There is no silicon channel, gate metal or fixed charge, and the layer was put at the interface by hand. The potentials have no explicit long-range electrostatics. PET-MAD's energies favour large dipoles more than r²SCAN's do, so it probably exaggerates differences between layers. The slab's free faces can set its gap. The melt's height is fixed by an assumed volume for each oxide, which the added thickness mostly repeats.", "note": "This is one small glass. Its step scatters from glass to glass by 0.6 to 1.2 V, depending on the layer, so only the mean of many is a prediction. A state's shares are of its weight inside VASP's PAW spheres, and another division would give other shares.", "zero_of_the_shifts": "The blank only adds HfO₂ to HfO₂, which should shift nothing, yet its vacuum step lies 0.26 ± 0.05 V from that of the stack with no layer, for an unknown cause. So the zero of these shifts is unsure by about that much, and those from the blank were mostly more negative than the measured ones. This layer's mean shift is negative from the blank and positive from the stack with no layer, so the calculation doesn't show which way it moves a threshold.", "threshold_shift_of_all_cells_V": {"mean": -0.096, "standard_error": 0.076, "cells": 128, "mean_from_the_stack_with_no_layer": 0.169}, "r2SCAN": {"vacuum_step_hafnia_less_silica_eV": -0.819, "slab_gap_eV": 3.938, "highest_filled_state_shares": {"Si": 0.0, "O": 0.94, "Hf": 0.06, "Eu": 0.0, "Ga": 0.0}, "lowest_empty_state_shares": {"Si": 0.02, "O": 0.35, "Hf": 0.28, "Eu": 0.05, "Ga": 0.29}, "threshold_shift_V": -0.707, "largest_force_left_eV_per_angstrom": 0.363, "dopants": {"Eu": {"effective_coordination_number": 4.98, "oxygen_bond_angstrom": 2.313, "share_of_its_oxygens_on_Si": 0.44, "share_of_its_oxygens_on_Hf": 0.56}, "Ga": {"effective_coordination_number": 4.19, "oxygen_bond_angstrom": 1.887, "share_of_its_oxygens_on_Si": 0.43, "share_of_its_oxygens_on_Hf": 0.7}}, "Si_O_Si_bridges": 41, "oxygens_on_one_Si": 14, "O_O_bonds": 0}, "structure_from_the_learned_potentials": {"cell_angstrom": [10.5, 10.5, 29.0], "elements": "Si Si O O Si O Si O Si Si O O O O O O Si O O Si O O Si O O O O O Si O O O O Si O O Si Si O O Si O Si Si O O Si Si O O O O O O Si O O O O O O O Si O O Si O Si Si O O Si O O O Hf Hf O Hf Hf O Hf Hf O O O O O O Hf O O O O O O O O O Hf Hf O O O Hf Hf O O O Hf O O O O Hf O Hf O O Hf Hf O Hf Hf Hf Hf O O O O O Hf O Hf O O O O O Hf O O O Hf O O O O Eu O Ga Ga O Ga O O O O Eu Ga O Ga Ga O", "tags": "10101111000111100010000110110000000110011110001110101001110001100001000111221222111212212211122122212112111212222121112212112121112222112121112211111111111111111111", "positions_angstrom": [[0.853, 4.156, 11.892], [3.743, 7.962, 6.289], [9.364, 7.501, 12.944], [6.683, 7.696, 8.184], [9.058, 6.3, 11.907], [1.123, 7.667, 9.708], [6.381, 10.218, 12.158], [2.72, 5.633, 9.332], [7.82, 4.75, 7.342], [2.595, 2.684, 7.618], [5.491, 1.182, 6.455], [2.363, 4.787, 11.977], [4.842, 5.687, 12.538], [3.131, 0.615, 13.321], [6.449, 10.049, 10.532], [7.615, 5.301, 8.86], [2.109, 6.927, 8.598], [10.08, 1.79, 8.455], [6.167, 6.835, 10.617], [6.416, 6.373, 9.068], [4.412, 10.348, 8.417], [3.906, 3.559, 7.938], [4.159, 0.345, 6.881], [5.168, 10.434, 15.237], [2.652, 9.067, 11.559], [9.396, 4.462, 7.179], [6.494, 7.555, 13.39], [4.189, 0.681, 10.82], [6.806, 7.455, 6.572], [1.114, 6.364, 7.466], [6.284, 1.548, 8.952], [2.072, 2.208, 9.055], [2.573, 7.153, 5.437], [4.028, 4.717, 9.058], [5.128, 5.672, 8.406], [0.38, 3.532, 10.465], [10.014, 8.079, 9.705], [6.64, 1.864, 7.386], [7.368, 5.939, 6.317], [10.477, 5.529, 12.101], [10.164, 0.175, 11.63], [0.513, 3.163, 13.088], [5.09, 6.026, 16.32], [9.496, 8.738, 6.644], [3.752, 9.564, 5.989], [1.523, 3.654, 6.945], [3.611, 10.222, 12.047], [0.611, 2.126, 9.675], [4.433, 4.096, 10.496], [0.493, 5.216, 5.249], [7.66, 5.562, 12.228], [6.892, 3.44, 7.109], [9.023, 1.259, 11.982], [9.544, 8.254, 8.205], [1.056, 6.641, 5.874], [9.159, 6.893, 10.397], [9.836, 9.338, 10.7], [0.753, 0.935, 10.729], [3.296, 7.754, 7.853], [2.926, 1.389, 6.728], [8.011, 1.134, 6.989], [0.327, 10.025, 12.956], [3.966, 4.39, 12.043], [10.473, 7.84, 5.692], [5.292, 7.533, 5.956], [9.605, 1.288, 6.961], [10.063, 10.273, 6.579], [5.322, 0.416, 9.664], [0.107, 3.94, 6.241], [7.954, 8.522, 6.102], [10.096, 2.412, 5.852], [6.233, 6.447, 12.224], [9.876, 8.799, 15.366], [8.855, 9.792, 18.834], [1.938, 3.954, 21.934], [8.658, 0.452, 23.316], [2.22, 6.713, 15.804], [4.657, 7.458, 21.74], [3.411, 0.455, 23.325], [6.072, 2.204, 22.215], [5.084, 0.662, 18.406], [8.825, 9.882, 16.748], [8.047, 1.56, 13.713], [9.909, 3.957, 21.73], [9.155, 1.847, 19.324], [9.908, 0.456, 21.734], [4.707, 2.208, 23.692], [6.061, 9.513, 20.097], [4.657, 0.458, 21.738], [0.825, 5.705, 22.216], [5.402, 6.074, 17.901], [6.185, 1.268, 12.649], [3.651, 5.19, 16.132], [9.906, 7.456, 21.731], [1.938, 7.457, 21.936], [7.331, 0.668, 17.292], [9.956, 2.207, 23.69], [7.516, 9.206, 23.74], [7.515, 5.7, 23.745], [3.973, 10.311, 19.742], [6.072, 9.205, 22.218], [1.076, 3.888, 18.158], [3.58, 8.359, 19.331], [2.265, 2.205, 23.751], [1.68, 7.345, 19.467], [7.264, 0.498, 19.337], [1.084, 2.304, 15.682], [2.266, 9.205, 23.75], [1.547, 7.302, 17.522], [3.41, 7.455, 23.327], [7.187, 0.454, 21.924], [4.657, 3.962, 21.74], [1.937, 0.455, 21.937], [0.853, 9.084, 20.07], [0.825, 2.204, 22.219], [1.006, 2.394, 20.176], [2.419, 4.002, 19.707], [1.194, 4.987, 15.47], [9.957, 9.201, 23.69], [8.661, 7.451, 23.317], [6.368, 4.103, 19.043], [7.514, 2.202, 23.739], [0.285, 0.398, 19.204], [5.509, 1.373, 16.602], [0.824, 9.204, 22.219], [2.506, 3.465, 16.594], [7.188, 3.955, 21.925], [8.25, 4.524, 18.893], [6.398, 2.316, 20.033], [3.845, 2.213, 15.744], [7.184, 7.453, 21.932], [3.41, 3.954, 23.326], [9.956, 5.702, 23.687], [8.66, 3.952, 23.315], [3.158, 5.879, 19.753], [5.007, 9.457, 12.633], [4.707, 5.706, 23.702], [0.229, 0.073, 17.233], [2.264, 5.705, 23.746], [9.898, 3.704, 19.531], [8.722, 3.499, 14.734], [6.0, 5.73, 20.19], [4.709, 9.207, 23.696], [6.07, 5.702, 22.223], [3.662, 3.383, 18.355], [7.66, 9.882, 13.128], [7.32, 8.684, 15.678], [4.485, 7.45, 15.706], [1.154, 7.976, 12.492], [0.723, 5.528, 20.083], [0.09, 3.598, 14.807], [7.105, 3.877, 15.592], [6.329, 5.489, 15.446], [4.582, 1.695, 13.898], [1.927, 8.065, 14.453], [4.174, 3.258, 13.098], [2.335, 0.517, 19.019], [6.343, 3.293, 17.202], [0.886, 0.091, 15.028], [5.632, 8.678, 14.805], [6.403, 2.314, 14.831], [8.428, 8.46, 14.185], [4.729, 6.89, 19.584], [9.114, 0.734, 15.11]]}, "structure_after_r2SCAN": {"cell_angstrom": [10.5, 10.5, 29.0], "elements": "Si Si O O Si O Si O Si Si O O O O O O Si O O Si O O Si O O O O O Si O O O O Si O O Si Si O O Si O Si Si O O Si Si O O O O O O Si O O O O O O O Si O O Si O Si Si O O Si O O O Hf Hf O Hf Hf O Hf Hf O O O O O O Hf O O O O O O O O O Hf Hf O O O Hf Hf O O O Hf O O O O Hf O Hf O O Hf Hf O Hf Hf Hf Hf O O O O O Hf O Hf O O O O O Hf O O O Hf O O O O Eu O Ga Ga O Ga O O O O Eu Ga O Ga Ga O", "tags": "10101111000111100010000110110000000110011110001110101001110001100001000111221222111212212211122122212112111212222121112212112121112222112121112211111111111111111111", "positions_angstrom": [[0.899, 3.991, 11.894], [3.743, 7.962, 6.289], [9.399, 7.35, 12.804], [6.683, 7.696, 8.184], [9.092, 6.115, 11.823], [1.132, 7.662, 9.696], [6.448, 10.042, 12.092], [2.726, 5.638, 9.344], [7.82, 4.75, 7.342], [2.595, 2.684, 7.618], [5.491, 1.182, 6.455], [2.389, 4.692, 11.981], [4.867, 5.564, 12.522], [3.24, 0.387, 13.306], [6.511, 9.985, 10.45], [7.615, 5.301, 8.86], [2.109, 6.927, 8.598], [10.08, 1.79, 8.455], [6.186, 6.795, 10.626], [6.416, 6.373, 9.068], [4.412, 10.348, 8.417], [3.906, 3.559, 7.938], [4.159, 0.345, 6.881], [5.279, 10.027, 15.277], [2.729, 8.899, 11.476], [9.396, 4.462, 7.179], [6.566, 7.346, 13.396], [4.234, 0.591, 10.822], [6.806, 7.455, 6.572], [1.114, 6.364, 7.466], [6.284, 1.548, 8.952], [2.072, 2.208, 9.055], [2.573, 7.153, 5.437], [4.028, 4.717, 9.058], [5.128, 5.672, 8.406], [0.374, 3.419, 10.472], [10.009, 8.006, 9.692], [6.64, 1.864, 7.386], [7.368, 5.939, 6.317], [10.471, 5.313, 12.135], [10.238, 0.01, 11.595], [0.666, 2.919, 13.035], [5.235, 5.659, 16.277], [9.496, 8.738, 6.644], [3.752, 9.564, 5.989], [1.523, 3.654, 6.945], [3.696, 10.035, 11.992], [0.623, 2.033, 9.673], [4.438, 4.037, 10.466], [0.493, 5.216, 5.249], [7.68, 5.394, 12.125], [6.892, 3.44, 7.109], [9.129, 1.105, 12.007], [9.544, 8.254, 8.205], [1.056, 6.641, 5.874], [9.262, 6.719, 10.324], [9.739, 9.256, 10.653], [0.792, 0.781, 10.65], [3.296, 7.754, 7.853], [2.926, 1.389, 6.728], [8.011, 1.134, 6.989], [0.441, 9.787, 12.857], [3.993, 4.271, 12.023], [10.473, 7.84, 5.692], [5.292, 7.533, 5.956], [9.605, 1.288, 6.961], [10.063, 10.273, 6.579], [5.36, 0.378, 9.654], [0.107, 3.94, 6.241], [7.954, 8.522, 6.102], [10.096, 2.412, 5.852], [6.273, 6.295, 12.199], [10.03, 8.475, 15.234], [9.034, 9.301, 18.717], [2.188, 3.366, 21.804], [8.907, -0.135, 23.186], [2.408, 6.345, 15.722], [4.906, 6.871, 21.61], [3.66, -0.133, 23.195], [6.321, 1.617, 22.085], [5.278, 0.13, 18.348], [9.012, 9.526, 16.656], [8.151, 1.272, 13.724], [10.158, 3.369, 21.599], [9.395, 1.314, 19.244], [10.157, -0.132, 21.603], [4.956, 1.62, 23.562], [6.258, 8.908, 19.977], [4.906, -0.129, 21.607], [1.074, 5.117, 22.085], [5.639, 5.808, 17.813], [6.256, 1.079, 12.628], [3.806, 4.812, 16.14], [10.155, 6.868, 21.6], [2.187, 6.869, 21.805], [7.491, 0.265, 17.228], [10.205, 1.62, 23.56], [7.765, 8.618, 23.609], [7.764, 5.113, 23.614], [4.16, 9.753, 19.648], [6.321, 8.617, 22.087], [1.297, 3.387, 18.06], [3.74, 7.824, 19.286], [2.514, 1.617, 23.621], [1.896, 6.791, 19.39], [7.434, -0.076, 19.237], [1.25, 1.961, 15.597], [2.515, 8.618, 23.62], [1.743, 6.818, 17.456], [3.659, 6.867, 23.197], [7.436, -0.133, 21.794], [4.906, 3.375, 21.61], [2.186, -0.133, 21.807], [1.045, 8.519, 19.964], [1.074, 1.617, 22.089], [1.261, 1.831, 20.057], [2.653, 3.466, 19.601], [1.378, 4.649, 15.383], [10.206, 8.613, 23.56], [8.91, 6.864, 23.186], [6.672, 3.539, 19.061], [7.763, 1.615, 23.608], [0.494, -0.142, 19.136], [5.637, 0.969, 16.586], [1.073, 8.616, 22.088], [2.678, 3.085, 16.504], [7.437, 3.367, 21.795], [8.521, 3.993, 18.838], [6.643, 1.732, 19.951], [4.014, 1.856, 15.651], [7.433, 6.865, 21.802], [3.659, 3.367, 23.196], [10.205, 5.114, 23.557], [8.909, 3.364, 23.184], [3.395, 5.324, 19.623], [5.087, 9.248, 12.496], [4.956, 5.118, 23.571], [0.408, -0.332, 17.16], [2.513, 5.118, 23.616], [10.156, 3.145, 19.426], [8.863, 3.166, 14.709], [6.217, 5.156, 20.079], [4.958, 8.62, 23.566], [6.319, 5.115, 22.093], [3.851, 2.833, 18.226], [7.724, 9.672, 13.06], [7.485, 8.343, 15.664], [4.583, 7.058, 15.647], [1.282, 7.668, 12.431], [0.979, 4.957, 19.986], [0.239, 3.268, 14.765], [7.248, 3.518, 15.598], [6.431, 5.104, 15.356], [4.674, 1.536, 13.832], [2.098, 7.755, 14.418], [4.231, 3.103, 13.036], [2.534, -0.068, 18.918], [6.512, 2.892, 17.193], [1.144, -0.263, 14.953], [5.771, 8.319, 14.872], [6.516, 1.96, 14.837], [8.52, 8.244, 14.108], [4.961, 6.391, 19.506], [9.232, 0.403, 15.061]]}, "run_times": ["melt and quench of 2 cells with the learned potential PET-MAD, 64 runs (164 atoms): 3,142 to 5,667 s each on 4 vCPUs (AMD EPYC).", "r²SCAN relaxation in VASP, 128 runs (164 atoms): 1,102 to 7,473 s each on 16 vCPUs (AMD EPYC, Intel Xeon).", "HSE06 single point in VASP, 4 runs (164 atoms): 1,458 to 1,995 s each on 16 vCPUs (AMD EPYC, Intel Xeon)."]}